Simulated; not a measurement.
{"formula": "Ba(PF6)F", "space_group": "P-1", "property": "point defect", "of": {"defect": "Ni on Ba's site"}, "method": {"name": "r²SCAN supercell at one k-point, searched from several starting structures in PBEsol, corrected for its size, and set against HSE06's band edges", "program": "VASP 6.6.1, with our DFT code for the band edges and the permittivity, and pydefect 0.10.1 for the correction", "known_error": "Twenty-nine levels of Ti to Cu, nearly all in tetrahedral semiconductors, were 0.2 eV from measured ones on average, but both in gaps of over 3.5 eV were 0.8 too high; formation energies were 0.5 eV off for Schottky and Frenkel pairs, nearly all in halides, and a like calculation of neutral oxygen vacancies was 0.8 eV off."}, "notes": ["Charges from +2 to −2 were calculated, in a supercell of 90 atoms whose images lie 10.7 Å apart. There, at one mean-value k-point, away from Γ, VASP relaxed 26 defect structures with PBEsol, and then, with r²SCAN, the best at each charge that the defect held. A relaxation stops, often at its first step in the second functional, once it is predicted to gain under 4 meV more in the first or 8 meV in the second, and that gain is counted. One that runs out of steps may have up to 50 meV left. The size correction (after Kumagai and Oba) uses a static permittivity of 6.5 to 7.9 by axis.", "An electron that might trap itself beside it wasn't sought. Only the nearest neighbours are listed, so longer bonds may be left out.", "The remaining notes are on the crystal's structure and ground state.", "The gap of a halide in r²SCAN is typically 25 to 35% too narrow, by our tests."], "caution": "Some of these results are doubtful; see the notes after them.", "values": {"stable_charges": null, "transition_levels": null, "formation_energy_with_fermi_level_at_valence_band_top_eV": null, "formation_energy_with_fermi_level_in_mid_gap_eV": null}, "structure": {"cell": {"a": 4.705, "b": 7.306, "c": 7.516, "alpha": 106.23, "beta": 102.12, "gamma": 90.3}, "sites": [["Ba", "2i", 0.1691, 0.3317, 0.2772], ["P", "2i", 0.3576, 0.1907, 0.7951], ["F", "2i", 0.1096, 0.0691, 0.8459], ["F", "2i", 0.1492, 0.1808, 0.5941], ["F", "2i", 0.2149, 0.386, 0.8942], ["F", "2i", 0.2837, 0.5905, 0.5946], ["F", "2i", 0.3951, 0.6865, 0.2478], ["F", "2i", 0.4367, 0.7954, 0.9973], ["F", "2i", 0.5048, 0.0045, 0.2964]], "relaxed_in": "r²SCAN", "starting_structure": "a guess, made by putting other elements into another crystal's structure, and relaxing or resizing it with learned potentials"}, "ground_state": {"method": "r²SCAN", "program": "our DFT code", "energy_above_hull_meV_per_atom": 0, "magnetic_order": "none"}, "notes_on_the_results": {"notes": ["The band edges are HSE06's, by our DFT code, 8.7 eV apart. Aligned by the mean electrostatic potential, HSE06's valence-band top lies 1.01 eV below r²SCAN's, and its conduction-band bottom 0.45 eV above r²SCAN's, whose gap is 7.22 eV with the supercell's settings. Unless it is said below, a deep level stays put while those edges move, so its depth changes by that edge's shift.", "The defect's levels aren't settled, since at a charge of +2, +1 and −2 a run didn't finish or didn't settle.", "The study goes on without counting those runs of the defect, so none of the numbers below is settled. That leaves no calculated state at a charge of +2 and −2, though one there may be stable. It may lie far lower, so any formation energy below may be far too high, and any charge beyond those that were calculated is a guess. As the Fermi level rises through the gap, the defect's charge goes from +1 to 0, then −1. (+1/0) lies 1.44 eV above the valence-band top and 7.25 eV below the conduction-band bottom. (0/−1) lies 5.80 eV above the valence-band top and 2.88 eV below the conduction-band bottom.", "At a charge of 0, with two unpaired electrons and 91% of the atoms' spin on one Ni, it has 5 F at 1.86 to 3.06 Å, where Ba had 9 F at 2.52 to 3.06 Å (of which 4 F are now 3.40 to 4.04 Å away), and lies 1.0 Å off the site, and one F atom has moved 0.8 Å towards the defect's site. At a charge of −1, with one unpaired electron and 95% of the atoms' spin on one Ni, it has 5 F at 1.99 to 2.83 Å, where Ba had 9 F at 2.52 to 3.06 Å (of which 4 F are now 3.25 to 3.83 Å away), and lies 0.9 Å off the site. At a charge of +1, with three unpaired electrons and 73% of the atoms' spin on one Ni, it has 5 F at 1.71 to 2.85 Å, where Ba had 9 F at 2.52 to 3.06 Å (of which 4 F are now 3.28 to 4.22 Å away), and lies 1.1 Å off the site, and one F atom has moved 2.2 Å towards the defect's site.", "Formation energy, not settled: 0.92 eV with the Fermi level in mid-gap (−0.52 eV at the valence-band top and −1.96 eV at the conduction-band bottom), under the conditions of growth that favour the defect most, with chemical potentials, counted from the elements at 0 K, of −4.49 eV for Ni and −10.90 eV for Ba, in equilibrium with solid Ba(PF₆)₂ (structure by analogy) and solid NiF₂ from the Materials Project. Where the energy is below zero, the defect would form until it had moved the Fermi level.", "At a charge of −1 the defect can capture a hole from the valence-band top, which frees 5.80 eV. Its luminescence isn't settled, since its levels aren't, so these numbers are only for information. The atoms then move, by 5.6 amu^½ Å in mass-weighted distance, and give 1.40 eV to phonons, so the emission peaks at 4.40 eV. Of that relaxation, 0.62 eV is the correction for the cell's size, mostly for the ions' polarisation beyond it. The motion and its forces are only those within the cell. By the forces that set off that motion, the phonons' mean energy is 51 meV, and so the Huang–Rhys factor is 28. That makes the band 0.63 eV wide at half its height in the cold, and 0.72 eV at 300 K. The two states' parabolas cross 3.4 eV up, which is the classical barrier to capture without light. Any error in HSE06's gap passes into these energies.", "At a charge of +2, +1, 0 and −2 at least one starting structure didn't settle, or rearranged the whole cell, and is left out. Where Ni has a partly filled d or f shell, its levels are less sure, since r²SCAN misplaces such a shell."]}, "run_times": {"this_property": ["Our DFT code, r²SCAN single point (18 atoms, 45 k-points): 16 s on 4 vCPUs (Intel Xeon).", "Our DFT code, HSE06 single point (18 atoms, 24 k-points): 69 s on 16 vCPUs (Intel Xeon).", "Our DFT code, r²SCAN single point with band energies (18 atoms, 96 k-points, bands at 4 k-points): 17 s on 16 vCPUs (Intel Xeon).", "Our DFT code, r²SCAN DFPT Γ-point phonons, permittivity and Born charges with their ground state (18 atoms, 45 k-points, further k-points of its own for the field's response): 32 s on 16 vCPUs (AMD EPYC).", "pydefect, finite-size charge corrections, 9 runs: 2 to 4 s each on 4 vCPUs (AMD EPYC), summing to 24 s.", "Its runs, timed or not, include those on the perfect crystal, and any on an element, but not those behind its hull of competing phases."]}}